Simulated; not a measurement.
{"formula": "AgPS", "space_group": "Pnma", "property": "electric field gradients and quadrupole couplings", "method": {"name": "r²SCAN", "program": "dft", "known_error": "In our tests on 74 crystals, 83 quadrupole couplings of various elements lay typically 10% from the measured ones, and within 25% four times in five, though small ones can be far off."}, "notes": ["The gradients are for atoms at rest. Vzz is the tensor's principal value of largest size. A coupling is the size of eQVzz/h, for the isotope's tabulated quadrupole moment Q (Stone, IAEA, INDC(NDS)-0833, 2021).", "The remaining notes are on the crystal's structure and ground state.", "r²SCAN puts Cu's and Ag's filled d levels too high, so such a compound's gap is typically 0.6 to 1.1 eV too narrow, and can close."], "structure": {"cell": {"a": 11.992, "b": 3.542, "c": 5.877}, "sites": [["Ag", "4c", 0.1468, 0.25, 0.0913], ["P", "4c", 0.0013, 0.25, 0.3738], ["S", "4c", 0.3428, 0.25, 0.2666]], "relaxed_in": "r²SCAN", "starting_structure": "a calculated one from the Alexandria database"}, "values": {"sites": {"Ag": {"Vzz_1e21_V_per_m2": -7.42, "asymmetry": 0.1}, "P": {"Vzz_1e21_V_per_m2": -7.36, "asymmetry": 0.25}, "S": {"Vzz_1e21_V_per_m2": 17.7, "asymmetry": 0.34, "Vzz_axis": "towards a neighbouring P", "isotope": "33S", "quadrupole_coupling_size_MHz": 29.8, "highest_NQR_line_MHz": 15.2}}}, "ground_state": {"method": "r²SCAN", "program": "dft", "energy_above_hull_meV_per_atom": 35, "magnetic_order": "none"}, "notes_on_the_results": {"notes": ["By Löwdin's projections, S's p orbital along the axis of Vzz holds 1.20 electrons, and the two across it 1.76 each on average. These counts move charge from anions to cations, so they compare only between sites with like neighbours, and to about 0.03 electron. In our tests such counts followed large changes of a gradient, but not always those of about 10%."]}, "run_times": {"this_property": ["r²SCAN single point with electric field gradients (12 atoms, 160 k-points): 16 s on 4 vCPUs (AMD EPYC).", "r²SCAN single point (12 atoms, 160 k-points): 12 s on 4 vCPUs (AMD EPYC).", "Together these used 1.9 vCPU-minutes."]}}